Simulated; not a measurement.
{"formula": "ZrNi4Ga3", "space_group": "R-3m", "property": "optical response and colour of a metal", "method": {"name": "r²SCAN", "program": "dft", "known_error": "In our tests on 21 metals, its reflectance near 633 nm missed the measured one by 4 percentage points in the median, but by 19 to 28 in copper, TiN and AuAl₂, and in an earlier test by 38 in VN."}, "notes": ["The spectrum is that of independent particles, without local fields or spin–orbit coupling. The free electrons' damping isn't calculated, but taken as 0.1 eV. The transitions between bands are smeared by 0.1 eV, and their lifetimes, which would smooth peaks and dips, are left out.", "A reflectance is a flat surface's at normal incidence, and the colour is that of its mirror reflection in daylight. They and ε are means over polarisations. The film is free-standing and has that mean ε, and the sunlight is AM1.5G. The sphere is far smaller than the wavelength, and a value for a range is a mean over photon energy. The dip is the lowest clear local minimum from 390 to 750 nm, and its place is only rough.", "The lowest plasmon is taken as the first energy at which ε₁ rises through zero with an ε₂ under 2, or under 5 if that zero is sharp. The strongest peak of energy loss can lie far higher. Over 8 eV ε₁ often grazes zero, so the plasmon can be many eV wide, and another zero could have counted. Its energy hasn't been tested against measurement."], "structure": {"cell": {"a": 4.021, "c": 22.815}, "sites": [["Zr", "3a", 0, 0, 0], ["Ni", "6c", 0, 0, 0.1299], ["Ni", "6c", 0, 0, 0.3979], ["Ga", "3b", 0, 0, 0.5], ["Ga", "6c", 0, 0, 0.2492]], "relaxed_in": "r²SCAN", "starting_structure": "a calculated one from the Alexandria database"}, "values": {"unscreened_plasma_energy_of_free_electrons_eV": 4.96, "least_unscreened_plasma_energy_over_polarisations_eV": 4.45, "polarisation_of_plasmon_and_onset": "across c", "lowest_plasmon_eV": 14.86, "interband_onset_eV": null, "reflectance_percent": {"450 nm": 43, "550 nm": 54, "633 nm": 54, "650 nm": 54}, "permittivity_at_633_nm": {"ε1": -2.9, "ε2": 16}, "dip_in_reflectance": {"wavelength_nm": 410, "reflectance_percent": 38}, "interband_ε2": {"0.5 eV": 114, "0.75 eV": 47, "1 eV": 32, "1.25 eV": 18, "1.5 eV": 13, "2 eV": 15, "3 eV": 9.1, "5 eV": 8.6}, "plasmonic_quality_−ε1/ε2_at_633_nm": 0.19, "colour_CIELAB": {"L*": 78, "a*": -3, "b*": 10, "C*": 10}, "sunlight_absorbed_by_an_opaque_piece_percent": 37, "daylight_through_a_10_nm_film_percent": 31, "width_of_hyperbolic_range_eV": 0.0, "absorption_of_a_small_sphere_in_water_um2_per_um3": {"400 to 700 nm": 21, "700 to 1350 nm": 6.4}, "mean_interband_ε2_from_800_to_2500_nm": 38}, "ground_state": {"method": "r²SCAN", "program": "dft", "energy_above_hull_meV_per_atom": 72, "magnetic_order": "none"}, "notes_on_the_results": {"notes": ["The free electrons' plasma energy is 4.96 eV (5.2 across c and 4.4 along c). The plasmon is given for light polarised across c, where the crystal conducts best. That polarisation's ε₁ first rises through zero at 2.80 eV, but with an ε₂ of 10 that is too damped to count as a plasmon. The lowest zero that is sharp, or has little loss, is the plasmon at 14.86 eV.", "Up to 8 eV, the mean ε₂ of the transitions between bands has local peaks of 12 at 3.4 eV and 10 at 6.2 eV. For light polarised across c, the ε₂ of the transitions between bands is already over 1 at 0.3 eV, the lowest energy that is looked at, so no onset is given. A clear window, in which it stays under 1 just above the plasmon, is looked for only where the plasmon lies under 5 eV.", "At 633 nm, depending on the polarisation, it reflects 51% across c and 59% along c, a contrast of 8 points.", "The absorption of a small sphere of it in water has no strong, clear peak between 0.5 and 5 eV, but rises to 51 μm² per μm³ by 5 eV. The sphere's plasmon needs ε₁ near −3.5 and a small ε₂.", "From 3.51 eV to 4.17 eV, ε₁ is negative for one polarisation and positive for another, and that is the widest of several such stretches. But to count as hyperbolic it has to be larger in size than ε₂ in both, and no such range is 0.05 eV wide. Within that stretch it comes nearest at 4.00 eV, where ε is −0.89 + 9.7i across c and 2.5 + 8.7i along c."]}, "run_times": {"this_property": ["r²SCAN single point with independent-particle optics (8 atoms, 578 k-points, 289-point k-mesh for the optics, 122 bands, k·p interpolation between the k-points): 61 s on 4 vCPUs (AMD EPYC)."]}}